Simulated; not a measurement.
{"material": "amorphous Ge₁₈Ga₁₄Se₆₈", "family": "selector and phase-change alloys", "design": {"base": "Se", "second": "Ge", "second_percent": 18, "third": "Ga", "third_percent": 14, "fourth": null, "fourth_percent": 0}, "nominal_atomic_percent": {"Ga": 14.0, "Ge": 18.0, "Se": 68.0}, "method": "One cell of this glass, which learned potentials quenched from the melt and DFT then relaxed. One cell's values scatter about the glass's. The melts were cooled under a load, which was chosen to bring six trial glasses near their measured densities. So fast a quench leaves more disorder than a real glass has, and the composition may really crystallise or unmix. VASP then calculated the cells in r²SCAN+rVV10 at one k-point, without spin. A cell counts as relaxed if no force is over 0.15 eV/Å. A learned potential proposes how the ions follow a strain or a field, and directions in which it slides are pinned. That can leave one cell's modulus a fifth too high. The moduli are Voigt's averages, an upper bound. Neighbours are counted within 0.4 Å of the sum of their covalent radii but not across four-membered rings, and their means are over the atoms. The mean bond length averages each kind of bond's median. The formation energy is from the elements' crystals and molecules, whose runs had their own cutoff and k-meshes, with no correction. The electrons' responses are plain r²SCAN's. The spectrum is of independent electrons on a finer mesh, with the empty bands raised by HSE06's shift. Tauc's line is fitted where α is 100,000 to 400,000 per cm. The index is at 1550 nm, from that spectrum alone. The index leaves out the defects' absorption, below the Tauc gap or under 0.25 eV in r²SCAN. A nearly gapless cell's index can be a fifth from the others'.", "check_against_measurements": {"summary": "Against measurements on chalcogenide films and glasses, this method's mean error, and its root-mean-square error in a change, were: density 3% low and 4% (32 cases, and 1 with no value); Young's modulus 14% low and 20% (32 cases); index 7% high and 11% (18 cases); dielectric constant κ 4% high and 24% (8 cases, and 2 with no value); Tauc gap 22% low and 29% (27 cases). Over amorphous materials of all sorts, they were 1% high and 2% for 50 bond lengths, and 1% high and 13% for 53 coordination numbers. Between like materials the Tauc gap did no better than predicting no change. There were too few cases to judge dielectric constant κ. No formation energy or thermal conductivity was compared.", "properties": {"density": {"bar": "met", "least_change_taken_as_resolved": "10%"}, "Young's modulus": {"bar": "missed, with an error in a change of 20%, against a bar of 13% and 44% for predicting no change", "least_change_taken_as_resolved": "22%"}, "refractive index": {"bar": "missed, with an error in a change of 11%, against a bar of 3.5% and 22% for predicting no change", "least_change_taken_as_resolved": "13%"}, "mean bond length": {"bar": "missed, with an error in a change of 2.7% among films, against a bar of 2% and 22% for predicting no change", "least_change_taken_as_resolved": "4%"}, "mean coordination number": {"bar": "missed, with an error in a change of 13% (15% among films), against a bar of 10% and 69% for predicting no change", "least_change_taken_as_resolved": "17%"}}, "failed": {"Tauc gap, between like materials": "an error in a change of 29%, against a bar of 9% and 24% for predicting no change"}}, "atoms_in_the_cell": {"Ga": 14, "Ge": 18, "Se": 68}, "density_g_per_cm3": 4.184, "youngs_modulus_gpa": 14.324, "mean_coordination": 2.76, "mean_bond_length_angstrom": 2.387, "formation_energy_ev_per_atom": -0.297, "bulk_modulus_gpa": 11.942, "shear_modulus_gpa": 5.509, "failures": [], "structure_from_the_learned_potential": {"cubic_cell_side_angstrom": 14.286, "positions_angstrom": {"Ga": [[10.697, 11.533, 12.007], [6.244, 4.398, 0.132], [4.256, 9.907, 0.276], [0.431, 3.975, 3.466], [13.695, 8.043, 3.807], [8.068, 13.886, 12.336], [14.159, 11.534, 5.287], [8.085, 10.515, 0.215], [10.61, 1.383, 10.29], [5.373, 13.113, 13.6], [2.951, 6.585, 4.407], [3.629, 11.361, 10.598], [11.894, 4.986, 11.645], [12.38, 8.527, 12.052]], "Ge": [[8.382, 11.141, 5.185], [11.403, 9.703, 5.921], [11.081, 1.767, 6.861], [12.822, 3.858, 8.99], [11.089, 5.857, 6.524], [0.743, 8.966, 0.188], [11.698, 0.287, 13.098], [2.646, 3.941, 6.534], [5.058, 3.184, 8.22], [8.025, 2.537, 2.6], [4.439, 13.987, 8.84], [7.801, 7.768, 6.31], [12.857, 3.525, 0.631], [5.49, 10.786, 7.245], [9.643, 0.242, 3.9], [2.288, 12.598, 6.352], [5.808, 5.277, 11.157], [5.79, 6.358, 3.66]], "Se": [[5.048, 10.937, 12.529], [0.768, 4.278, 0.07], [0.426, 9.11, 5.84], [6.349, 8.701, 7.961], [6.29, 9.463, 1.362], [1.002, 2.746, 5.407], [11.238, 12.51, 14.117], [9.001, 9.695, 12.315], [2.563, 11.626, 1.022], [8.977, 4.766, 2.562], [9.605, 7.231, 7.804], [3.824, 4.183, 11.825], [4.598, 8.324, 4.116], [9.568, 0.619, 8.266], [9.885, 1.309, 1.822], [6.371, 12.242, 5.63], [13.103, 1.135, 0.501], [3.208, 10.435, 6.905], [0.007, 7.413, 12.882], [9.025, 12.317, 3.253], [1.673, 12.508, 4.089], [1.076, 11.145, 13.453], [7.805, 1.488, 4.76], [12.625, 0.307, 10.935], [8.942, 12.445, 10.667], [14.072, 4.253, 10.916], [1.631, 2.86, 1.716], [12.691, 10.638, 11.086], [2.64, 13.529, 10.283], [6.361, 5.051, 8.869], [2.554, 6.258, 6.72], [7.64, 12.885, 0.247], [2.828, 8.13, 0.894], [6.069, 2.379, 1.39], [12.078, 11.183, 4.235], [9.737, 10.891, 7.108], [13.203, 1.797, 7.927], [3.488, 13.716, 0.662], [11.366, 7.521, 4.624], [10.348, 8.264, 13.734], [0.206, 12.582, 7.422], [8.17, 8.959, 4.306], [11.664, 0.29, 5.1], [5.894, 0.537, 12.107], [4.843, 3.22, 5.876], [11.033, 7.045, 10.83], [10.575, 3.811, 9.842], [3.826, 0.042, 6.591], [13.572, 9.597, 1.98], [12.405, 3.921, 2.926], [4.096, 4.823, 3.167], [5.639, 7.626, 11.615], [7.625, 4.555, 12.486], [13.193, 5.693, 7.519], [7.329, 6.177, 1.681], [0.934, 6.367, 3.084], [2.824, 9.258, 9.787], [3.306, 7.888, 11.635], [10.071, 9.715, 1.355], [6.174, 1.295, 9.043], [3.996, 5.069, 14.007], [5.773, 12.003, 9.303], [13.053, 9.161, 7.51], [11.091, 4.594, 13.827], [2.759, 3.184, 8.816], [10.071, 3.798, 5.892], [9.603, 1.491, 12.581], [7.092, 5.67, 5.532]]}}, "structure_relaxed_by_dft": {"cubic_cell_side_angstrom": 14.482, "positions_angstrom": {"Ga": [[10.867, 11.701, 12.28], [6.369, 4.526, 0.24], [4.373, 10.005, 0.167], [0.416, 4.034, 3.495], [13.956, 8.105, 3.843], [8.253, 14.052, 12.524], [14.472, 11.642, 5.229], [8.194, 10.703, 0.259], [10.693, 1.488, 10.486], [5.473, 13.168, 13.618], [2.988, 6.59, 4.463], [3.832, 11.415, 10.603], [11.943, 5.114, 11.88], [12.486, 8.618, 12.362]], "Ge": [[8.579, 11.268, 5.149], [11.655, 9.81, 5.884], [11.166, 1.88, 7.011], [12.86, 3.969, 9.195], [11.267, 5.977, 6.608], [0.816, 9.0, 0.142], [11.781, 0.373, 13.291], [2.602, 3.98, 6.629], [4.962, 3.233, 8.427], [8.15, 2.622, 2.705], [4.492, 14.114, 8.894], [7.979, 7.939, 6.348], [12.962, 3.6, 0.684], [5.649, 10.954, 7.274], [9.735, 0.288, 4.043], [2.398, 12.734, 6.341], [5.788, 5.282, 11.453], [5.882, 6.446, 3.777]], "Se": [[5.207, 10.979, 12.582], [0.678, 4.344, 0.067], [0.506, 9.217, 5.863], [6.505, 8.874, 7.987], [6.378, 9.616, 1.342], [1.027, 2.769, 5.415], [11.342, 12.808, 14.346], [9.166, 9.867, 12.577], [2.631, 11.724, 0.901], [9.079, 4.853, 2.664], [9.783, 7.389, 7.843], [3.822, 4.158, 12.206], [4.589, 8.377, 4.106], [9.638, 0.775, 8.441], [10.007, 1.369, 1.954], [6.562, 12.365, 5.63], [13.244, 1.234, 0.451], [3.352, 10.592, 6.964], [14.438, 7.455, 13.086], [9.217, 12.559, 3.276], [1.864, 12.546, 4.055], [1.058, 11.176, 13.583], [7.877, 1.545, 4.856], [12.724, 0.431, 11.131], [9.186, 12.653, 10.86], [14.125, 4.37, 11.123], [1.646, 2.981, 1.701], [12.877, 10.743, 11.44], [2.727, 13.548, 10.335], [6.197, 5.115, 9.128], [2.511, 6.305, 6.776], [7.685, 13.075, 0.23], [2.973, 8.152, 0.692], [6.232, 2.454, 1.42], [12.35, 11.318, 4.218], [9.947, 10.969, 7.06], [13.293, 1.943, 8.073], [3.521, 13.801, 0.384], [11.616, 7.585, 4.623], [10.449, 8.42, 14.049], [0.279, 12.755, 7.344], [8.337, 9.066, 4.29], [11.717, 0.293, 5.321], [6.051, 0.458, 12.185], [4.859, 3.319, 6.056], [11.076, 7.196, 11.118], [10.62, 3.933, 10.06], [3.914, 0.016, 6.637], [13.937, 9.662, 2.007], [12.572, 4.001, 2.991], [4.238, 4.824, 3.32], [5.591, 7.611, 11.945], [7.665, 4.628, 12.723], [13.28, 5.846, 7.79], [7.433, 6.288, 1.786], [0.987, 6.413, 3.091], [3.087, 9.311, 9.741], [3.287, 7.948, 11.653], [10.202, 9.977, 1.419], [6.118, 1.345, 9.212], [4.02, 5.06, 14.361], [5.943, 12.199, 9.331], [13.302, 9.309, 7.503], [11.208, 4.726, 14.101], [2.642, 3.194, 8.907], [10.182, 3.93, 6.05], [9.679, 1.554, 12.784], [7.195, 5.825, 5.659]]}}, "run_times": ["melt and quench on a learned NEP in LAMMPS, and an anneal on PET-MAD-S 1.6, 6 runs (100 atoms): 871 to 1,311 s each on 4 vCPUs (AMD EPYC).", "r²SCAN+rVV10 relaxation in VASP, 6 runs (100 atoms): 458 to 1,284 s each on 16 vCPUs (AMD EPYC, Intel Xeon).", "r²SCAN response to a field in VASP, with no result, 3 runs: 84 to 173 s each on 16 vCPUs (AMD EPYC).", "r²SCAN+rVV10 elastic constants in VASP, 6 runs (100 atoms): 940 to 1,278 s each on 16 vCPUs (AMD EPYC, Intel Xeon).", "HSE06 levels in VASP, 4 runs (100 atoms): 155 to 1,184 s each on 16 vCPUs (AMD EPYC, Intel Xeon).", "r²SCAN optical spectrum in VASP, 4 runs (100 atoms): 401 to 734 s each on 16 vCPUs (AMD EPYC).", "r²SCAN response to a field in VASP (100 atoms): 1,505 s on 16 vCPUs (AMD EPYC).", "r²SCAN+rVV10 force constants in VASP (100 atoms): 372 s on 16 vCPUs (Intel Xeon)."]}